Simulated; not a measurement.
{"material": "amorphous La₀.₆Sc₀.₄O₁.₅ on AlGaAs₂", "family": "amorphous insulators on silicon, germanium and other cubic channels", "design": {"channel": "AlGaAs2", "host": "La", "guest": "Sc", "share": 0.4, "nitrogen": 0}, "what": "one periodic stack of amorphous La₀.₆Sc₀.₄O₁.₅ and AlGaAs₂(001), with two interfaces", "formula": "Al24Ga24La30Sc20As40O87", "method": "A stack is periodic, with two abrupt interfaces on AlGaAs₂(001), and has no native oxide, interlayer, hydrogen or fixed charge. Both of the channel's faces end in Al and Ga. The insulator has just enough extra anions to take the electrons of the faces' cut bonds. The channel is an unstrained, ordered cell of eight atoms, and not a random alloy. The insulator was melted and quenched between the faces by the learned potential PET-MAD, with every mass set to 25 u, under restraints that keep the channel whole, its back bonds free of anions, the anions apart and the film unpolarised. Then r²SCAN relaxed it for up to about eight steps at one k-point, with the channel's inner planes held, and lined up the two sides by the potentials at their atoms. The insulator's edges are medians over 6 cells of the glass alone, which PET-MAD quenched and r²SCAN relaxed. They are from PBE0 with 1/ε∞ of exact exchange, in one snapshot of PET-MAD's zero-point and 300 K vibrations. The channel's edges are HSE06's at r²SCAN's lattice, with the valence edge raised as spin–orbit coupling raises r²SCAN's. The code is our DFT code, but for the channel's lattice and spin–orbit shift and the glass's ε∞, which are VASP's.", "check_against_measurements": {"summary": "This method failed its check, against internal photoemission from one group on 12 channels and photoemission from seven groups on silicon. Between channels, a change in the insulator's conduction edge over the channel's valence edge was 0.68 eV off (root mean square), where 0.5 was allowed and predicting no change gives 0.70. A change of insulator was 0.69 eV off for electrons, against 0.64, and 0.87 for holes, against 0.92. Without silica, both were about twice as far off as predicting no change. Against internal photoemission, the conduction edges of insulators other than silica lay 0.5 eV too low on silicon, on average, and 0.5 eV too high on germanium. Barriers for holes were 0.7 eV too high on average, and Al₂O₃'s and HfO₂'s on silicon 0.9 to 2.3 eV too high. Nine of the alloy channels weren't compared, SiGe among them. The channel's gap, which the barrier for electrons subtracts, is unchecked, as are the density, the permittivity and the bonds.", "properties": {}}, "caveats": ["The potential feels no long-range field, and it sets where the ions near the interface end up, and so the interface's dipole. Melting eight pairs again in r²SCAN moved their mean barriers by up to 0.7 eV, and the standard errors leave that out.", "A stack has a gap if r²SCAN gives it over 0.3 eV at its one k-point. The others are averaged in, and the mean is unsound if they are the majority.", "By our own rule, a cell is partly crystallised if its cations' strongest Bragg peak is over half a perfect crystal's. Glassy ones have 0.15 to 0.4 of it, and some lie between.", "The hybrid's gaps of these glasses can miss those of real films by about 2 eV either way. Silica's is 9.9 eV against a measured 8.9 (Afanas'ev and Stesmans, 2000)."], "this_stack": {"electron_barrier_ev": 1.085, "hole_barrier_ev": 2.552, "r2scan_gap_at_one_k_point_ev": 2.094}, "mean_of_all_stacks": {"electron_barrier_ev": 1.261, "hole_barrier_ev": 2.376, "percent_with_a_gap": 100.0}, "partly_crystallised": false, "strongest_bragg_peak_of_the_cations": 0.244, "mean_atom_of_the_channel_faces": {"bonds_to_insulator_anions": 2.0, "bonds_to_insulator_cations": 0.062, "bonds_along_the_face": 0.0, "share_with_under_four_bonds": 0.0}, "largest_force_left_ev_angstrom": 0.107, "quench_ps": 13.8, "structure_from_learned_potential": {"lattice_angstrom": [[11.347, 0.0, 0.0], [0.0, 11.347, 0.0], [0.0, 0.0, 33.41]], "sites_fractional": [["Al", 0.033, 0.0282, 0.427], ["Ga", 0.2451, 0.2231, 0.4254], ["Al", 0.9803, 0.4875, 0.4232], ["Ga", 0.2785, 0.7601, 0.422], ["Al", 0.4706, 0.9936, 0.4279], ["Ga", 0.7757, 0.284, 0.4284], ["Al", 0.5274, 0.5189, 0.4268], ["Ga", 0.727, 0.7378, 0.4165], ["As", 0.1265, 0.3702, 0.3858], ["As", 0.3762, 0.123, 0.379], ["As", 0.122, 0.8692, 0.385], ["As", 0.3837, 0.6186, 0.3821], ["As", 0.6237, 0.3712, 0.3839], ["As", 0.8821, 0.1334, 0.3865], ["As", 0.6176, 0.8889, 0.3836], ["As", 0.8704, 0.6218, 0.3785], ["Al", 0.0027, 0.2525, 0.3404], ["Ga", 0.2461, 0.9953, 0.3399], ["Al", 0.9991, 0.7495, 0.3397], ["Ga", 0.248, 0.4968, 0.3413], ["Al", 0.4999, 0.2496, 0.339], ["Ga", 0.7536, 0.0054, 0.3418], ["Al", 0.5019, 0.7534, 0.3398], ["Ga", 0.7476, 0.4975, 0.3382], ["As", 0.1246, 0.125, 0.2972], ["As", 0.3754, 0.375, 0.2972], ["As", 0.1246, 0.625, 0.2972], ["As", 0.3754, 0.875, 0.2972], ["As", 0.6246, 0.125, 0.2972], ["As", 0.8754, 0.375, 0.2972], ["As", 0.6246, 0.625, 0.2972], ["As", 0.8754, 0.875, 0.2972], ["Al", 0.0, 0.0, 0.2547], ["Ga", 0.25, 0.25, 0.2547], ["Al", 0.0, 0.5, 0.2547], ["Ga", 0.25, 0.75, 0.2547], ["Al", 0.5, 0.0, 0.2547], ["Ga", 0.75, 0.25, 0.2547], ["Al", 0.5, 0.5, 0.2547], ["Ga", 0.75, 0.75, 0.2547], ["As", 0.1246, 0.375, 0.2123], ["As", 0.3754, 0.125, 0.2123], ["As", 0.1246, 0.875, 0.2123], ["As", 0.3754, 0.625, 0.2123], ["As", 0.6246, 0.375, 0.2123], ["As", 0.8754, 0.125, 0.2123], ["As", 0.6246, 0.875, 0.2123], ["As", 0.8754, 0.625, 0.2123], ["Al", 0.0, 0.25, 0.1698], ["Ga", 0.25, 0.0, 0.1698], ["Al", 0.0, 0.75, 0.1698], ["Ga", 0.25, 0.5, 0.1698], ["Al", 0.5, 0.25, 0.1698], ["Ga", 0.75, 0.0, 0.1698], ["Al", 0.5, 0.75, 0.1698], ["Ga", 0.75, 0.5, 0.1698], ["As", 0.1246, 0.125, 0.1274], ["As", 0.3754, 0.375, 0.1274], ["As", 0.1246, 0.625, 0.1274], ["As", 0.3754, 0.875, 0.1274], ["As", 0.6246, 0.125, 0.1274], ["As", 0.8754, 0.375, 0.1274], ["As", 0.6246, 0.625, 0.1274], ["As", 0.8754, 0.875, 0.1274], ["Al", 0.9931, 0.0111, 0.0846], ["Ga", 0.2523, 0.2468, 0.0861], ["Al", 0.0004, 0.5016, 0.087], ["Ga", 0.2518, 0.7484, 0.0846], ["Al", 0.5054, 0.9943, 0.0842], ["Ga", 0.7481, 0.2511, 0.0808], ["Al", 0.5069, 0.4986, 0.0816], ["Ga", 0.7472, 0.7475, 0.084], ["As", 0.1209, 0.3718, 0.0473], ["As", 0.3862, 0.1281, 0.0435], ["As", 0.1288, 0.8901, 0.0461], ["As", 0.3771, 0.6248, 0.039], ["As", 0.6354, 0.3828, 0.033], ["As", 0.875, 0.1292, 0.0356], ["As", 0.617, 0.8617, 0.0381], ["As", 0.8862, 0.6304, 0.0445], ["Al", 0.9949, 0.2806, 0.9964], ["Ga", 0.2668, 0.9925, 0.0037], ["Al", 0.9903, 0.784, 0.0068], ["Ga", 0.2581, 0.4772, 0.0053], ["Al", 0.4782, 0.2707, 0.9962], ["Ga", 0.7589, 0.9749, 0.9992], ["Al", 0.4674, 0.7626, 0.9901], ["Ga", 0.8024, 0.4965, 0.995], ["O", 0.3473, 0.6582, 0.729], ["Sc", 0.2759, 0.8133, 0.7519], ["O", 0.7477, 0.3482, 0.8881], ["O", 0.7837, 0.7339, 0.6106], ["O", 0.9729, 0.2752, 0.6259], ["O", 0.5002, 0.9895, 0.6117], ["O", 0.6096, 0.6718, 0.732], ["La", 0.0513, 0.6424, 0.8323], ["O", 0.5585, 0.1065, 0.777], ["La", 0.2987, 0.9286, 0.6367], ["O", 0.7671, 0.4354, 0.5501], ["O", 0.0611, 0.1714, 0.8426], ["O", 0.5522, 0.6724, 0.6503], ["O", 0.8684, 0.4066, 0.4468], ["O", 0.5783, 0.5235, 0.889], ["Sc", 0.177, 0.0612, 0.724], ["O", 0.3043, 0.1572, 0.752], ["O", 0.0078, 0.2354, 0.5392], ["O", 0.4474, 0.3407, 0.8277], ["O", 0.428, 0.5584, 0.5616], ["La", 0.3029, 0.348, 0.716], ["O", 0.9382, 0.5449, 0.8818], ["O", 0.2609, 0.3026, 0.894], ["La", 0.7214, 0.7748, 0.6789], ["O", 0.0338, 0.5797, 0.459], ["O", 0.9618, 0.9815, 0.4704], ["La", 0.3469, 0.5429, 0.8194], ["O", 0.4727, 0.7326, 0.9377], ["O", 0.0869, 0.7969, 0.8817], ["O", 0.4279, 0.8739, 0.5266], ["O", 0.3701, 0.8857, 0.4413], ["O", 0.0921, 0.8167, 0.5231], ["O", 0.6467, 0.1313, 0.8615], ["O", 0.8448, 0.0984, 0.7888], ["O", 0.6439, 0.6835, 0.5394], ["La", 0.2299, 0.7077, 0.9276], ["O", 0.2079, 0.5684, 0.8728], ["Sc", 0.1157, 0.6431, 0.5041], ["La", 0.0801, 0.4248, 0.9154], ["O", 0.8613, 0.9438, 0.8741], ["La", 0.5458, 0.3196, 0.8903], ["O", 0.1302, 0.9388, 0.769], ["O", 0.5954, 0.3369, 0.6083], ["O", 0.8501, 0.9176, 0.5408], ["La", 0.8646, 0.1163, 0.5153], ["La", 0.9392, 0.0738, 0.6606], ["O", 0.7755, 0.3375, 0.7921], ["O", 0.6742, 0.008, 0.9521], ["La", 0.977, 0.4328, 0.5614], ["O", 0.4881, 0.4323, 0.7355], ["La", 0.0515, 0.9669, 0.8381], ["O", 0.4763, 0.2015, 0.9476], ["La", 0.4506, 0.9979, 0.9295], ["O", 0.0235, 0.9827, 0.6049], ["Sc", 0.6599, 0.2933, 0.5551], ["O", 0.8547, 0.8926, 0.7236], ["La", 0.2366, 0.9372, 0.4991], ["O", 0.2078, 0.7642, 0.6126], ["Sc", 0.924, 0.8286, 0.4982], ["O", 0.3844, 0.0684, 0.8583], ["La", 0.8009, 0.5446, 0.7542], ["O", 0.7785, 0.5877, 0.9503], ["O", 0.6661, 0.9022, 0.7972], ["O", 0.48, 0.6924, 0.8316], ["O", 0.6188, 0.6344, 0.4429], ["O", 0.1712, 0.0749, 0.6612], ["O", 0.5939, 0.9728, 0.7085], ["La", 0.244, 0.5676, 0.617], ["O", 0.262, 0.7091, 0.4758], ["Sc", 0.5678, 0.7532, 0.7827], ["La", 0.964, 0.4502, 0.6678], ["O", 0.5743, 0.9011, 0.8769], ["O", 0.0243, 0.1475, 0.7215], ["O", 0.5029, 0.2684, 0.5289], ["Sc", 0.7611, 0.5236, 0.8962], ["Sc", 0.5196, 0.2589, 0.4694], ["O", 0.9447, 0.817, 0.8086], ["La", 0.4738, 0.0606, 0.5464], ["O", 0.7213, 0.6732, 0.8025], ["O", 0.2725, 0.05, 0.5579], ["Sc", 0.5613, 0.7007, 0.8857], ["O", 0.4929, 0.4563, 0.473], ["La", 0.3328, 0.4006, 0.5251], ["O", 0.3523, 0.3552, 0.9846], ["La", 0.8444, 0.2223, 0.8444], ["Sc", 0.5237, 0.0032, 0.8268], ["Sc", 0.4459, 0.025, 0.7377], ["O", 0.7401, 0.7158, 0.8817], ["O", 0.5048, 0.0802, 0.4693], ["O", 0.8785, 0.869, 0.9828], ["Sc", 0.1601, 0.5926, 0.7377], ["O", 0.439, 0.2099, 0.6724], ["Sc", 0.4298, 0.3264, 0.6286], ["La", 0.6199, 0.1091, 0.6558], ["O", 0.397, 0.4717, 0.6577], ["La", 0.1329, 0.1669, 0.5923], ["O", 0.097, 0.2552, 0.9581], ["O", 0.8028, 0.7612, 0.4643], ["O", 0.9134, 0.3925, 0.9739], ["La", 0.6907, 0.8796, 0.5795], ["O", 0.9911, 0.6271, 0.7616], ["O", 0.7074, 0.2432, 0.4778], ["O", 0.9363, 0.6499, 0.5304], ["La", 0.0001, 0.7808, 0.5921], ["O", 0.1654, 0.5132, 0.5403], ["O", 0.2283, 0.4435, 0.7723], ["Sc", 0.9978, 0.814, 0.7487], ["O", 0.2618, 0.0559, 0.9511], ["O", 0.3614, 0.8731, 0.9815], ["O", 0.2884, 0.326, 0.5918], ["La", 0.2671, 0.217, 0.8315], ["La", 0.6183, 0.5684, 0.5971], ["O", 0.4309, 0.8959, 0.7796], ["O", 0.1322, 0.7601, 0.7157], ["O", 0.3158, 0.9397, 0.7078], ["La", 0.5806, 0.3036, 0.7764], ["Sc", 0.7334, 0.0101, 0.7507], ["O", 0.761, 0.9706, 0.6385], ["Sc", 0.4811, 0.5876, 0.7006], ["O", 0.6972, 0.1236, 0.5599], ["O", 0.0615, 0.7281, 0.9643], ["O", 0.1562, 0.0997, 0.4466], ["Sc", 0.7816, 0.8116, 0.8305], ["O", 0.1991, 0.5278, 0.9564], ["O", 0.335, 0.2763, 0.4672], ["O", 0.7685, 0.1548, 0.71], ["O", 0.8241, 0.5968, 0.6884], ["La", 0.4674, 0.6916, 0.5058], ["La", 0.9034, 0.7641, 0.9222], ["Sc", 0.2678, 0.2318, 0.9474], ["O", 0.0368, 0.5609, 0.6109], ["O", 0.1612, 0.4887, 0.6873], ["Sc", 0.8873, 0.2286, 0.7469], ["La", 0.777, 0.5717, 0.4935], ["O", 0.2138, 0.6905, 0.7931], ["Sc", 0.7095, 0.0011, 0.8953], ["O", 0.9185, 0.3899, 0.7291]]}, "structure_after_r2scan": {"lattice_angstrom": [[11.347, 0.0, 0.0], [0.0, 11.347, 0.0], [0.0, 0.0, 33.41]], "sites_fractional": [["Al", 0.0324, 0.0257, 0.4269], ["Ga", 0.2437, 0.2235, 0.4265], ["Al", 0.9781, 0.4953, 0.4231], ["Ga", 0.2745, 0.7591, 0.4229], ["Al", 0.4692, 0.9911, 0.4297], ["Ga", 0.7777, 0.2904, 0.4291], ["Al", 0.522, 0.5165, 0.427], ["Ga", 0.7217, 0.7366, 0.4174], ["As", 0.1241, 0.3707, 0.3869], ["As", 0.3749, 0.1217, 0.3803], ["As", 0.1225, 0.8697, 0.3846], ["As", 0.3792, 0.6178, 0.3825], ["As", 0.6242, 0.3721, 0.384], ["As", 0.8803, 0.1342, 0.3879], ["As", 0.6153, 0.8885, 0.3841], ["As", 0.8658, 0.6244, 0.3784], ["Al", 0.0025, 0.252, 0.3412], ["Ga", 0.2469, 0.9958, 0.34], ["Al", 0.9983, 0.7489, 0.3398], ["Ga", 0.2457, 0.495, 0.3414], ["Al", 0.499, 0.248, 0.3398], ["Ga", 0.7521, 0.0046, 0.3421], ["Al", 0.5003, 0.752, 0.3404], ["Ga", 0.7467, 0.4973, 0.338], ["As", 0.1246, 0.125, 0.2972], ["As", 0.3754, 0.375, 0.2972], ["As", 0.1246, 0.625, 0.2972], ["As", 0.3754, 0.875, 0.2972], ["As", 0.6246, 0.125, 0.2972], ["As", 0.8754, 0.375, 0.2972], ["As", 0.6246, 0.625, 0.2972], ["As", 0.8754, 0.875, 0.2972], ["Al", 0.0, 0.0, 0.2547], ["Ga", 0.25, 0.25, 0.2547], ["Al", 0.0, 0.5, 0.2547], ["Ga", 0.25, 0.75, 0.2547], ["Al", 0.5, 0.0, 0.2547], ["Ga", 0.75, 0.25, 0.2547], ["Al", 0.5, 0.5, 0.2547], ["Ga", 0.75, 0.75, 0.2547], ["As", 0.1246, 0.375, 0.2123], ["As", 0.3754, 0.125, 0.2123], ["As", 0.1246, 0.875, 0.2123], ["As", 0.3754, 0.625, 0.2123], ["As", 0.6246, 0.375, 0.2123], ["As", 0.8754, 0.125, 0.2123], ["As", 0.6246, 0.875, 0.2123], ["As", 0.8754, 0.625, 0.2123], ["Al", 0.0, 0.25, 0.1698], ["Ga", 0.25, 0.0, 0.1698], ["Al", 0.0, 0.75, 0.1698], ["Ga", 0.25, 0.5, 0.1698], ["Al", 0.5, 0.25, 0.1698], ["Ga", 0.75, 0.0, 0.1698], ["Al", 0.5, 0.75, 0.1698], ["Ga", 0.75, 0.5, 0.1698], ["As", 0.1246, 0.125, 0.1274], ["As", 0.3754, 0.375, 0.1274], ["As", 0.1246, 0.625, 0.1274], ["As", 0.3754, 0.875, 0.1274], ["As", 0.6246, 0.125, 0.1274], ["As", 0.8754, 0.375, 0.1274], ["As", 0.6246, 0.625, 0.1274], ["As", 0.8754, 0.875, 0.1274], ["Al", 0.9939, 0.01, 0.0845], ["Ga", 0.2522, 0.2467, 0.0861], ["Al", 0.0012, 0.5003, 0.0871], ["Ga", 0.2546, 0.7464, 0.0845], ["Al", 0.5039, 0.9947, 0.0843], ["Ga", 0.7483, 0.2525, 0.0809], ["Al", 0.5071, 0.4977, 0.0809], ["Ga", 0.7458, 0.7483, 0.0844], ["As", 0.1222, 0.3719, 0.0472], ["As", 0.3828, 0.1259, 0.0434], ["As", 0.1306, 0.8868, 0.0471], ["As", 0.3783, 0.6236, 0.038], ["As", 0.6357, 0.3821, 0.0324], ["As", 0.8756, 0.1305, 0.0365], ["As", 0.6139, 0.8613, 0.0387], ["As", 0.8829, 0.6276, 0.0457], ["Al", 0.9971, 0.2792, 0.9969], ["Ga", 0.2663, 0.9862, 0.0031], ["Al", 0.9883, 0.7806, 0.0095], ["Ga", 0.2572, 0.4762, 0.004], ["Al", 0.4781, 0.2669, 0.997], ["Ga", 0.7546, 0.9793, 0.0012], ["Al", 0.4704, 0.7624, 0.9892], ["Ga", 0.8085, 0.4968, 0.9936], ["O", 0.3346, 0.6883, 0.7322], ["Sc", 0.2718, 0.8444, 0.7586], ["O", 0.7344, 0.3459, 0.8927], ["O", 0.749, 0.7277, 0.6105], ["O", 0.9913, 0.3249, 0.6206], ["O", 0.471, 0.0102, 0.6159], ["O", 0.5952, 0.6756, 0.7328], ["La", 0.0359, 0.6472, 0.8324], ["O", 0.5561, 0.1217, 0.7746], ["La", 0.2677, 0.9315, 0.6424], ["O", 0.7467, 0.438, 0.555], ["O", 0.0517, 0.1886, 0.8481], ["O", 0.5273, 0.6742, 0.6521], ["O", 0.8684, 0.4148, 0.4487], ["O", 0.581, 0.5296, 0.8882], ["Sc", 0.1714, 0.0833, 0.7291], ["O", 0.2894, 0.1853, 0.7577], ["O", 0.9787, 0.2213, 0.543], ["O", 0.4284, 0.3501, 0.8286], ["O", 0.4132, 0.5628, 0.562], ["La", 0.2695, 0.37, 0.7203], ["O", 0.9292, 0.4904, 0.8683], ["O", 0.2642, 0.2995, 0.8965], ["La", 0.6985, 0.7817, 0.6776], ["O", 0.0437, 0.596, 0.4534], ["O", 0.9722, 0.969, 0.4711], ["La", 0.336, 0.5568, 0.8151], ["O", 0.4907, 0.7471, 0.9366], ["O", 0.0683, 0.7969, 0.8847], ["O", 0.4215, 0.8799, 0.5296], ["O", 0.3719, 0.8799, 0.4438], ["O", 0.0886, 0.8052, 0.5257], ["O", 0.6338, 0.1496, 0.859], ["O", 0.8284, 0.1287, 0.7874], ["O", 0.6302, 0.6853, 0.5389], ["La", 0.2147, 0.707, 0.9275], ["O", 0.1938, 0.5704, 0.8714], ["Sc", 0.1117, 0.6337, 0.5037], ["La", 0.0826, 0.4122, 0.9117], ["O", 0.855, 0.9583, 0.8771], ["La", 0.5329, 0.3267, 0.8912], ["O", 0.127, 0.9645, 0.7758], ["O", 0.5806, 0.3114, 0.6135], ["O", 0.8548, 0.9074, 0.5424], ["La", 0.8523, 0.1077, 0.5121], ["La", 0.9343, 0.0405, 0.6706], ["O", 0.7522, 0.3679, 0.7884], ["O", 0.6784, 0.0048, 0.952], ["La", 0.9647, 0.4289, 0.5611], ["O", 0.444, 0.4597, 0.7451], ["La", 0.0425, 0.9786, 0.8441], ["O", 0.4758, 0.1957, 0.9489], ["La", 0.4506, 0.9894, 0.9277], ["O", 0.0489, 0.963, 0.6186], ["Sc", 0.6539, 0.2862, 0.5597], ["O", 0.8535, 0.9128, 0.7226], ["La", 0.2206, 0.9381, 0.4988], ["O", 0.2055, 0.7583, 0.6144], ["Sc", 0.9222, 0.8162, 0.4977], ["O", 0.3846, 0.0641, 0.8609], ["La", 0.7905, 0.5625, 0.7546], ["O", 0.7963, 0.589, 0.9483], ["O", 0.6625, 0.9183, 0.795], ["O", 0.4737, 0.7032, 0.8311], ["O", 0.61, 0.635, 0.4426], ["O", 0.1704, 0.1091, 0.6659], ["O", 0.5909, 0.9789, 0.7082], ["La", 0.2412, 0.566, 0.6151], ["O", 0.2566, 0.7085, 0.4768], ["Sc", 0.5585, 0.7697, 0.7819], ["La", 0.9566, 0.4816, 0.6668], ["O", 0.5965, 0.9094, 0.8734], ["O", 0.0128, 0.1573, 0.7243], ["O", 0.5053, 0.269, 0.5296], ["Sc", 0.7644, 0.521, 0.8949], ["Sc", 0.5217, 0.256, 0.4701], ["O", 0.9338, 0.8363, 0.8117], ["La", 0.4476, 0.0694, 0.5505], ["O", 0.7119, 0.6943, 0.8023], ["O", 0.2449, 0.0582, 0.5538], ["Sc", 0.5676, 0.7037, 0.8831], ["O", 0.4948, 0.4537, 0.4737], ["La", 0.335, 0.3964, 0.5265], ["O", 0.3544, 0.3543, 0.9852], ["La", 0.8421, 0.2639, 0.8411], ["Sc", 0.5256, 0.0167, 0.8248], ["Sc", 0.4457, 0.0572, 0.7314], ["O", 0.7515, 0.7095, 0.8801], ["O", 0.5063, 0.0789, 0.4704], ["O", 0.8767, 0.8727, 0.9892], ["Sc", 0.15, 0.6299, 0.7363], ["O", 0.4534, 0.2034, 0.6879], ["Sc", 0.4209, 0.3093, 0.6383], ["La", 0.6229, 0.1098, 0.6518], ["O", 0.3855, 0.463, 0.6623], ["La", 0.1215, 0.1743, 0.5969], ["O", 0.0999, 0.2509, 0.9593], ["O", 0.7901, 0.7609, 0.4663], ["O", 0.9132, 0.3873, 0.9741], ["La", 0.6823, 0.8785, 0.5746], ["O", 0.9806, 0.6543, 0.7604], ["O", 0.7091, 0.2445, 0.4778], ["O", 0.9283, 0.6386, 0.5261], ["La", 0.9996, 0.779, 0.5918], ["O", 0.1573, 0.4966, 0.5386], ["O", 0.1971, 0.4783, 0.7715], ["Sc", 0.9894, 0.8379, 0.7529], ["O", 0.2612, 0.0486, 0.9506], ["O", 0.3577, 0.8653, 0.9811], ["O", 0.2976, 0.3053, 0.5951], ["La", 0.2632, 0.2109, 0.8339], ["La", 0.6009, 0.5738, 0.5975], ["O", 0.4281, 0.9157, 0.7808], ["O", 0.1214, 0.8013, 0.7164], ["O", 0.3051, 0.9645, 0.7121], ["La", 0.5577, 0.3204, 0.7754], ["Sc", 0.7232, 0.0278, 0.7503], ["O", 0.76, 0.9633, 0.6373], ["Sc", 0.4586, 0.6006, 0.7034], ["O", 0.6893, 0.1142, 0.5616], ["O", 0.051, 0.7294, 0.9652], ["O", 0.1531, 0.1008, 0.447], ["Sc", 0.7693, 0.8308, 0.8329], ["O", 0.1948, 0.5251, 0.9556], ["O", 0.3346, 0.2739, 0.4686], ["O", 0.7682, 0.1588, 0.705], ["O", 0.8095, 0.6137, 0.6885], ["La", 0.4557, 0.7032, 0.5037], ["La", 0.8878, 0.7851, 0.9263], ["Sc", 0.2707, 0.2251, 0.9492], ["O", 0.0297, 0.5783, 0.6081], ["O", 0.1522, 0.5216, 0.6872], ["Sc", 0.8739, 0.2458, 0.7429], ["La", 0.7563, 0.5671, 0.4952], ["O", 0.1968, 0.7174, 0.7954], ["Sc", 0.7088, 0.0313, 0.8951], ["O", 0.9106, 0.4077, 0.7273]]}, "definitions": "The barrier for holes is the channel's valence edge less the insulator's, and that for electrons is the insulator's conduction edge less the channel's. By our own rule, the glass's valence edge passes over one filled level for every 20 anions, which in oxides usually puts it 0.2 to 0.7 eV under the highest, and with nitrogen can put it further. Its conduction edge passes over up to as many empty levels that are spread over fewer than ten atoms.", "run_times": ["r²SCAN and HSE06 on the channel's crystal in our DFT code (8 atoms): 41 s on 16 vCPUs (AMD EPYC).", "melt, quench and vibrations of the glass with PET-MAD, 6 runs (100 atoms): 939 to 1,345 s each on 4 vCPUs (Intel Xeon).", "r²SCAN relaxation of the glass in our DFT code, 6 runs (100 atoms): 107 to 653 s each on 16 vCPUs (AMD EPYC, Intel Xeon).", "levels of the glass in our DFT code, once with HSE06 and twice with dielectric-dependent PBE0, 6 runs (100 atoms): 253 to 316 s each on 16 vCPUs (AMD EPYC).", "melt and quench of the insulator on the channel with PET-MAD, 10 runs (225 atoms): 417 to 1,212 s each on 16 vCPUs (AMD EPYC, Intel Xeon).", "r²SCAN relaxation of the stack in our DFT code, 10 runs (225 atoms): 354 to 557 s each on 16 vCPUs (AMD EPYC, Intel Xeon)."]}